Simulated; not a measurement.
{"formula": "Sc6CN2S3", "space_group": "C2/m", "property": "Bader charges", "method": {"name": "r²SCAN, with Bader's analysis of the density", "program": "our DFT code", "known_error": "In our tests on over 100 crystals, our DFT code's and VASP's mean charges of an element differed by 0.01 e in the median, and by about 0.3 e at most, in perchlorates, where our DFT code's match a calculation with all the electrons."}, "notes": ["A Bader charge is not an oxidation state: in a salt it's usually smaller, and in an alloy it also counts how the atoms share the space.", "Our own script averages the atoms' charges, and gives any maximum of the density on a bond between two like atoms of a non-metal or metalloid to those atoms.", "Electrons between the atoms, as in an electride, count as an atom's unless the density has a maximum there."], "structure": {"cell": {"a": 5.888, "b": 10.189, "c": 6.156, "beta": 108.59}, "sites": [["Sc", "4i", 0.2651, 0, 0.7943], ["Sc", "8j", 0.2352, 0.1667, 0.2062], ["C", "2a", 0, 0, 0], ["N", "4g", 0, 0.3333, 0], ["S", "2d", 0, 0.5, 0.5], ["S", "4h", 0, 0.1665, 0.5]], "relaxed_in": "r²SCAN", "starting_structure": "a calculated one from the Alexandria database"}, "values": {"mean_charges_e": {"Sc": 1.75, "C": -2.24, "N": -1.97, "S": -1.44}, "mean_basin_volumes_Å3": {"Sc": 9.7, "C": 17.6, "N": 15.7, "S": 22.6}}, "ground_state": {"method": "r²SCAN", "program": "our DFT code", "energy_above_hull_meV_per_atom": 29, "magnetic_order": "none"}, "run_times": {"this_property": ["Our DFT code, r²SCAN single point with Bader charges (12 atoms, 567 k-points): 11 s on 16 vCPUs (AMD EPYC)."]}}